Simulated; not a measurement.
{"formula": "C12H8F12I2N2", "space_group": "P-1", "property": "spin–orbit splittings at the band edges", "method": {"name": "r²SCAN with spin–orbit coupling", "program": "dft", "known_error": "In our tests on 11 semiconductors with no atom heavier than tellurium, r²SCAN's split-off energies were typically 5% under the measured ones (in Carrier and Wei, arXiv:cond-mat/0403409), while its gaps are usually too narrow, and its spin splittings have had only one test against measurement (Sakano et al., arXiv:1205.3005)."}, "notes": ["The bands, and so the gap, were made self-consistent with spin–orbit coupling, with no atom moved.", "The crystal has an inversion, which with time reversal keeps every level twofold, so no band's spins are split.", "Coordinates of k are in the reciprocal axes of the conventional cell.", "The remaining notes are on the crystal's structure and ground state.", "In a crystal of molecules, the gap in r²SCAN+rVV10 was typically 35 to 45% narrower than by G₀W₀ in our tests.", "With spin–orbit coupling a gap in r²SCAN+rVV10 is usually too narrow, so it needn't be nearer the real one than the gap without."], "caution": "Some of these results are doubtful; see the notes after them.", "structure": {"cell": {"a": 5.194, "b": 6.682, "c": 13.685, "alpha": 74.67, "beta": 84.75, "gamma": 73.86}, "sites": [["C", "2i", 0.02, 0.29, 0.0964], ["C", "2i", 0.0323, 0.7369, 0.3245], ["C", "2i", 0.0617, 0.0356, 0.5405], ["C", "2i", 0.1518, 0.8329, 0.396], ["C", "2i", 0.2998, 0.1844, 0.0834], ["C", "2i", 0.3507, 0.0532, 0.0039], ["H", "2i", 0.2401, 0.9303, 0.0247], ["H", "2i", 0.2777, 0.1593, 0.9305], ["H", "2i", 0.3751, 0.0816, 0.157], ["H", "2i", 0.408, 0.309, 0.0621], ["N", "2i", 0.2031, 0.6237, 0.8941], ["I", "2i", 0.3496, 0.5729, 0.2359], ["F", "2i", 0.1003, 0.4016, 0.6203], ["F", "2i", 0.1421, 0.1036, 0.7381], ["F", "2i", 0.227, 0.1558, 0.4925], ["F", "2i", 0.2039, 0.8593, 0.6056], ["F", "2i", 0.2919, 0.9664, 0.339], ["F", "2i", 0.3194, 0.6696, 0.4587]], "relaxed_in": "r²SCAN+rVV10", "starting_structure": "a measured one from the Crystallography Open Database"}, "values": {"r²SCAN_gap_without_the_coupling_eV": 4.47, "r²SCAN_gap_with_the_coupling_eV": 4.23, "valence_top_at": "near k = (0.04, 0.17, 0.5)", "conduction_bottom_at": "near k = (0.5, 0.02, 0.52)", "valence_spin_splitting_meV": 0, "valence_spin_splitting_coefficient_α_eV_Å": 0, "conduction_spin_splitting_meV": 0, "conduction_spin_splitting_coefficient_α_eV_Å": 0}, "ground_state": {"method": "r²SCAN+rVV10", "program": "dft", "energy_above_hull_meV_per_atom": 312, "magnetic_order": "none"}, "notes_on_the_results": {"notes": ["Without the coupling, the valence edge at Γ has three levels within 58 meV. With it, the second pair of levels there lies 1.6 meV lower than the first, and the third 560 meV lower. The closest fit to one threefold level has a split-off energy of 558 meV. That doesn't count as a value, since without the coupling another level lies only 44 meV beyond them, and may be among those pairs.", "Without the coupling, the conduction edge isn't a threefold level that lies clear of the other bands, so it gets no split-off energy."]}, "run_times": {"this_property": ["r²SCAN single point, 2 runs (36 atoms): 5 s (24 k-points) and 10 s (100 k-points) on 16 vCPUs (AMD EPYC).", "r²SCAN single point with band energies, 3 runs (36 atoms, 24 k-points): from 8 s (bands at 30 k-points) to 12 s (bands at 107 k-points) on 16 vCPUs (AMD EPYC), summing to 31 s.", "r²SCAN+SOC single point with band energies (36 atoms, 24 k-points, with a search for the band edges over many further k-points): 12 s on 16 vCPUs (AMD EPYC).", "Together these used 15 vCPU-minutes."]}}